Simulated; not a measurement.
{"formula": "CuAuZn3", "space_group": "Cmcm", "property": "plasma frequency and Fermi velocity", "method": {"name": "r²SCAN", "program": "The DFT code and BoltzTraP2 26.3.1", "known_error": "In our tests on 28 metals, its plasma frequencies missed the measured ones by 13% in the median and were mostly too high, most of all in the magnets Fe and FeSn, at 1.7 and 2.6 times the measured."}, "notes": ["BoltzTraP2 interpolated the bands from 12526 irreducible k-points. The sums over the Fermi surface are at 300 K, without spin–orbit coupling. The plasma frequency is Drude's, unscreened. All electrons are taken to have one mean free path λ, which isn't calculated. Correlations that make electrons heavier are left out."], "structure": {"cell": {"a": 3.877, "b": 18.671, "c": 3.894}, "sites": [["Cu", "4c", 0, 0.1478, 0.25], ["Au", "4c", 0, 0.3485, 0.25], ["Zn", "4c", 0, 0.5508, 0.25], ["Zn", "4c", 0, 0.75, 0.25], ["Zn", "4c", 0, 0.9509, 0.25]], "relaxed_in": "r²SCAN", "starting_structure": "a calculated one from the Alexandria database"}, "values": {"plasma_frequency_eV": 8.18, "rms_fermi_velocity_1e5_m_per_s": 12.4, "resistivity_times_mean_free_path_1e-16_ohm_m2": 9.42, "lowest_plasma_frequency_eV": 8.05, "highest_plasma_frequency_eV": 8.35, "resistivity_times_mean_free_path_along_best_axis_1e-16_ohm_m2": 9.07, "resistivity_times_mean_free_path_along_worst_axis_1e-16_ohm_m2": 9.75}, "ground_state": {"method": "r²SCAN", "program": "dft", "energy_above_hull_meV_per_atom": 39, "magnetic_order": "none"}, "notes_on_the_results": {"notes": ["The plasma frequency is 8.35 eV along c, 8.13 along a and 8.05 along b, with a root mean square of 8.18. On their own k-mesh, these sums have 0.23 states per eV and atom at the Fermi level.", "The resistivity times λ is 9.07 × 10⁻¹⁶ Ω m² along c, 9.47 along a and 9.75 along b, with a harmonic mean of 9.42."]}, "run_times": {"this_property": ["r²SCAN single point with band energies, 23 runs (10 atoms, 360 k-points): from 11 s (bands at 108 k-points) to 45 s (bands at 1,391 k-points) on 16 vCPUs, summing to 9.2 min.", "BoltzTraP2, band interpolation and Boltzmann transport, 4 runs (10 atoms, 5 bands): from 12 s (258 irreducible k-points) to 27 s (1,692 irreducible k-points) on 4 vCPUs (AMD EPYC), summing to 72 s.", "BoltzTraP2, band interpolation and Boltzmann transport, 2 runs (10 atoms, 5 bands): 73 s (4,539 irreducible k-points) and 10 min (12,526 irreducible k-points) on 32 vCPUs.", "Together these used 8.5 vCPU-hours."]}}